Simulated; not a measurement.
{"formula": "NaLiCaCl4", "space_group": "Imma", "property": "spin–orbit splittings at the band edges", "method": {"name": "r²SCAN with spin–orbit coupling", "program": "dft", "known_error": "In our tests on 11 semiconductors with no atom heavier than tellurium, r²SCAN's split-off energies were typically 5% under the measured ones (in Carrier and Wei, arXiv:cond-mat/0403409), while its gaps are usually too narrow, and its spin splittings have had only one test against measurement (Sakano et al., arXiv:1205.3005)."}, "notes": ["The bands, and so the gap, were made self-consistent with spin–orbit coupling, with no atom moved.", "The crystal has an inversion, which with time reversal keeps every level twofold, so no band's spins are split.", "The remaining notes are on the crystal's structure and ground state.", "The gap of a halide in r²SCAN+rVV10 is typically 25 to 35% too narrow, by our tests."], "values": {"r²SCAN_gap_without_the_coupling_eV": 6.06, "r²SCAN_gap_with_the_coupling_eV": 6.05, "valence_top_at": "Γ", "conduction_bottom_at": "Γ", "valence_spin_splitting_meV": 0, "valence_spin_splitting_coefficient_α_eV_Å": 0, "conduction_spin_splitting_meV": 0, "conduction_spin_splitting_coefficient_α_eV_Å": 0}, "structure": {"cell": {"a": 7.644, "b": 7.973, "c": 11}, "sites": [["Na", "4c", 0.25, 0.25, 0.25], ["Li", "4e", 0, 0.25, 0.6388], ["Ca", "4a", 0, 0, 0], ["Cl", "8h", 0, 0.0027, 0.2456], ["Cl", "8i", 0.2457, 0.25, 0.9984]], "relaxed_in": "r²SCAN+rVV10", "starting_structure": "a calculated one from the Alexandria database"}, "ground_state": {"method": "r²SCAN+rVV10", "program": "dft", "energy_above_hull_meV_per_atom": 24, "magnetic_order": "none"}, "notes_on_the_results": {"notes": ["Without the coupling, neither edge is a threefold level that lies clear of the other bands, so no split-off energy is given."]}, "run_times": {"this_property": ["r²SCAN single point, 2 runs (14 atoms): 7 s (3×3×3 k-mesh) and 13 s (5×5×5 k-mesh) on 4 vCPUs (Intel Xeon).", "r²SCAN single point with band energies (14 atoms, 3×3×3 k-mesh, bands at 54 k-points): 8 s on 16 vCPUs (Intel Xeon).", "r²SCAN single point with band energies (14 atoms, 3×3×3 k-mesh, bands at 4 k-points): 10 s on 4 vCPUs (Intel Xeon).", "r²SCAN+SOC single point with band energies (14 atoms, 3×3×3 k-mesh, with a search for the band edges over many further k-points): 9 s on 16 vCPUs (Intel Xeon).", "Together these used 6.5 vCPU-minutes."]}}